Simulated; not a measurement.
{"formula": "BiZn2VO6", "space_group": "P-1", "property": "point defect", "of": {"defect": "Tb on Bi's site"}, "method": {"name": "r²SCAN supercell at one k-point, searched from several starting structures in PBEsol, corrected for its size, and set against HSE06's band edges, with the 4f electrons of Tb held in the core, as many as Tb³⁺ has", "program": "VASP 6.6.1, with our DFT code for the band edges and the permittivity, and pydefect 0.10.1 for the correction", "known_error": "This sort of defect wasn't checked systematically, but donors' levels deeper than 0.1 eV were 0.4 eV from measured ones on average, and anion vacancies' 0.6 eV; any level at which the 4f shell of Tb gains or loses an electron is missing, and so is any charge that needs one, and localised holes were up to 0.8 eV too deep; formation energies were 0.5 eV off for Schottky and Frenkel pairs, nearly all in halides, and a like calculation of neutral oxygen vacancies was 0.8 eV off."}, "notes": ["Charges from +2 to −2 were calculated, in a supercell of 80 atoms whose images lie 10.5 Å apart. There, at one mean-value k-point, away from Γ, VASP relaxed 17 defect structures with PBEsol, and then, with r²SCAN, the best at each charge that the defect held. A relaxation stops, often at its first step in the second functional, once it is predicted to gain under 4 meV more in the first or 8 meV in the second, and that gain is counted. One that runs out of steps may have up to 50 meV left. The size correction (after Kumagai and Oba) uses a static permittivity of 12.7 to 18.4 by axis.", "The 4f electrons of Tb are held in the core, so any band edge, level or trapping that they would bring is left out.", "O₂ is taken as no richer than at 1000 K and 1 bar, and all else is at 0 K.", "An electron that might trap itself beside it wasn't sought. Only the nearest neighbours are listed, so longer bonds may be left out. In such a compound of Bi and V, HSE06's gap may be too wide as well as too narrow, and the levels' depths err with it. The edges' error also passes into the formation energies of charged states, and of those with a shallow or localised carrier."], "caution": "Some of these results are doubtful; see the notes after them.", "structure": {"cell": {"a": 5.725, "b": 6.863, "c": 6.897, "alpha": 80.32, "beta": 79.11, "gamma": 80.56}, "sites": [["Bi", "2i", 0.2157, 0.2963, 0.2147], ["Zn", "2i", 0.2762, 0.9082, 0.5885], ["Zn", "2i", 0.2792, 0.3876, 0.6719], ["V", "2i", 0.2284, 0.8052, 0.1148], ["O", "2i", 0.009, 0.3131, 0.8941], ["O", "2i", 0.135, 0.6605, 0.6209], ["O", "2i", 0.1393, 0.9848, 0.279], ["O", "2i", 0.3373, 0.9058, 0.8823], ["O", "2i", 0.3581, 0.1904, 0.494], ["O", "2i", 0.4448, 0.6222, 0.1944]], "relaxed_in": "r²SCAN", "starting_structure": "a calculated one from the Materials Project"}, "values": {"host_band_gap_eV": 4.05, "stable_charges": [1, 0], "transition_levels": [{"charges": "+1/0", "above_valence_band_eV": 0.84, "below_conduction_band_eV": 3.21, "kind": "hole localised at the defect"}], "formation_energy_with_fermi_level_at_valence_band_top_eV": {"+2": 0.29, "+1": 0.26, "0": 1.1}, "formation_energy_with_fermi_level_in_mid_gap_eV": 1.1, "growth_for_these_energies": {"favours_the_defect": "most", "chemical_potentials_from_elements_at_0_K_eV": {"Tb": -7.16, "Bi": 0.0}, "in_equilibrium_with": ["solid BiVO₄ from the Materials Project", "solid TbVO₄ from the Materials Project"]}, "unpaired_electrons_outside_4f_shells": {"+1": 1, "0": 0}, "capture_of_a_carrier": {"charge_before": 1, "captures": "electron", "zero_phonon_line_eV": 3.21, "relaxation_energy_eV": 0.83, "mean_phonon_energy_meV": 44, "huang_rhys_factor": 18.9, "classical_barrier_to_nonradiative_capture_eV": 1.71, "emission_peak_if_radiative_eV": 2.38, "emission_width_at_300_K_eV": 0.54}}, "ground_state": {"method": "r²SCAN", "program": "our DFT code", "energy_above_hull_meV_per_atom": 3, "magnetic_order": "none"}, "notes_on_the_results": {"notes": ["Aligned by the mean electrostatic potential, HSE06's valence-band top lies 0.59 eV below r²SCAN's, and its conduction-band bottom 0.47 eV above r²SCAN's, whose gap is 2.99 eV with the supercell's settings. These values leave out spin–orbit coupling, which narrows the ground state's gap by 0.03 eV. Unless it is said below, a deep level stays put while those edges move, so its depth changes by that edge's shift.", "At the level (+1/0) the hole is localised on a single O (one with 1 Tb and 2 Zn neighbours). Its energy is taken from the orbital that it empties, in the distorted cell with that orbital filled, since r²SCAN would spread it out, and moves with the valence-band top from r²SCAN to HSE06.", "At a charge of 0, it has 7 O at 2.17 to 2.62 Å, where Bi had 5 O at 2.11 to 2.72 Å. At a charge of +1 the defect has the localised hole. 76% of its orbital is on one O, with 6% on one Zn nearby. The O's 2 bonds to Zn, of 1.88 to 1.93 Å, lengthen by 0.06 Å, and its bond to Tb, of 2.17 Å, lengthens by 0.22 Å.", "At a charge of +2 it or the atoms near it can rearrange, but the best such structure that was found misses being stable by 0.03 eV where it comes nearest: it has 8 O at 2.30 to 2.49 Å, where Bi had 3 O at 2.11 to 2.21 Å, and lies 0.5 Å off the site, and one O atom has moved 0.9 Å off its site, and two O have formed a bond of 1.53 Å.", "The competing phases have Tb only as trivalent, so a real phase with another valence could raise the defect's least cost. These energies put the crystal 3 meV per atom above its competing phases of other formulas, which is within the functional's error, so it is taken as level with them, which narrows the chemical potentials' range or fixes them.", "At a charge of +1 the defect can capture an electron from the conduction-band bottom, which frees 3.21 eV. The atoms then move, by 3.0 amu^½ Å in mass-weighted distance, and give 0.83 eV to phonons, so the emission peaks at 2.38 eV. Of that relaxation, 0.28 eV is the correction for the cell's size, mostly for the ions' polarisation beyond it. The motion and its forces are only those within the cell. By the forces that set off that motion, the phonons' mean energy is 44 meV, and so the Huang–Rhys factor is 19. That makes the band 0.45 eV wide at half its height in the cold, and 0.54 eV at 300 K. The two states' parabolas cross 1.7 eV up, which is the classical barrier to capture without light. Any error in HSE06's gap passes into these energies. Stiff modes rule the phonons' mean energy, so the Huang–Rhys factor is a lower bound. This isn't the light of a transition within Tb's own d or f shells, which wasn't calculated. The electron is taken from its band's edge, though by this method it first traps itself in this crystal, by 0.60 eV, which would lower the zero-phonon line by as much. In our tests in GaN, this method's emission peaks were 0.15 to 0.9 eV too low.", "By this method a hole also traps itself in the perfect crystal, by 0.45 eV, so no more than the rest of its depth binds it to the defect.", "The remaining notes are on the crystal's structure and ground state.", "Without spin–orbit coupling, a wide gap in r²SCAN of an oxide of Bi is typically within about 10% of the measured edge of absorption."]}, "run_times": {"this_property": ["Our DFT code, r²SCAN single point (20 atoms, 36 k-points): 10 s on 4 vCPUs (Intel Xeon Platinum 8488C).", "Our DFT code, HSE06 single point with band energies (20 atoms, 30 k-points, bands at 5 k-points): 3.4 min on 16 vCPUs (Intel Xeon).", "Our DFT code, r²SCAN single point with band energies (20 atoms, 80 k-points, bands at 4 k-points): 7 s on 16 vCPUs (Intel Xeon).", "Our DFT code, r²SCAN DFPT Γ-point phonons, permittivity and Born charges with their ground state (20 atoms, 36 k-points, further k-points of its own for the field's response): 37 s on 16 vCPUs (AMD EPYC).", "pydefect, finite-size charge corrections, 20 runs: 2 to 6 s each on 4 vCPUs (Intel Xeon), summing to 59 s.", "Its runs, timed or not, include those on the perfect crystal, and any on an element, but not those behind its hull of competing phases."]}}